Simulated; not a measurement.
{"formula": "BaLaMnN4", "space_group": "P2_1/m", "property": "electronic permittivity and Born charges", "method": {"name": "HSE06 perturbation theory, with the ions held, on the structure from r²SCAN", "program": "dft", "known_error": "In our tests of HSE06 on 19 crystals without moments, the electronic permittivity was typically 2% from the measured one, and at worst 35% too low."}, "notes": ["The indices and the reflectance, at normal incidence, hold well below the gap and above the vibrations, and the polarisability is by Clausius and Mossotti's relation. A single permittivity is a mean over directions, and the single index and the reflectance follow from the mean electronic permittivity. The principal indices are listed lowest first, and the birefringence is their spread.", "Tensors have x along a and y in the plane of a and b, and a Born tensor is that of the atom at its site's listed position, with a row for each direction of the field. An element's sites are numbered in the structure's order.", "The structure's stability wasn't tested in HSE06.", "The remaining notes are on the crystal's structure and ground state.", "The gap in r²SCAN is typically 20 to 30% too narrow, by our tests."], "caution": "Some of these results are doubtful; see the notes after them.", "structure": {"cell": {"a": 5.916, "b": 5.553, "c": 7.51, "beta": 106.76}, "sites": [["Ba", "2e", 0.2199, 0.25, 0.4321], ["La", "2e", 0.2641, 0.25, 0.9512], ["Mn", "2e", 0.7188, 0.25, 0.8118], ["N", "2e", 0.8818, 0.25, 0.0351], ["N", "2e", 0.9044, 0.25, 0.6779], ["N", "4f", 0.4576, 0.5085, 0.2276]], "relaxed_in": "r²SCAN", "starting_structure": "a calculated one from the Alexandria database"}, "values": {"electronic_permittivity": 5.39, "refractive_index": 2.32, "principal_refractive_indices": [2.211, 2.359, 2.388], "birefringence": 0.177, "reflectance_below_the_gap": 0.158, "electronic_polarisability_Å3_per_formula_unit": 16.7, "electronic_permittivity_tensor": [[5.57, 0, -0.01], [0, 5.7, 0], [-0.01, 0, 4.89]], "born_charges_e": [{"site": "Ba", "mean": 2.88, "tensor": [[2.17, 0, 0.28], [0, 2.8, 0], [-0.19, 0, 3.68]]}, {"site": "La", "mean": 3.7, "tensor": [[4.77, 0, -0.59], [0, 3.94, 0], [0.23, 0, 2.39]]}, {"site": "Mn", "mean": 2.43, "tensor": [[2.75, 0, 0.19], [0, 2.7, 0], [0.09, 0, 1.84]]}, {"site": "N1", "mean": -2.01, "tensor": [[-1.88, 0, -0.65], [0, -1.5, 0], [-0.95, 0, -2.65]]}, {"site": "N2", "mean": -2.22, "tensor": [[-3.28, 0, 0.82], [0, -1.18, 0], [1.13, 0, -2.18]]}, {"site": "N3", "mean": -2.39, "tensor": [[-2.27, 0.8, -0.02], [0.74, -3.38, -0.01], [-0.16, 0.21, -1.54]]}]}, "ground_state": {"method": "r²SCAN", "program": "dft", "energy_above_hull_meV_per_atom": 36, "magnetic_order": "none"}, "notes_on_the_results": {"notes": ["Where the gap without exact exchange is narrow or closed, as it is here, HSE06's electronic permittivity can be far off."]}, "run_times": {"this_property": ["HSE06 single point (14 atoms, 36 k-points): 18 s on 16 vCPUs (AMD EPYC).", "HSE06 DFPT permittivity and Born charges with their ground state (14 atoms, 36 k-points, further k-points of its own for the field's response): 71 s on 32 vCPUs (AMD EPYC).", "Together these used 43 vCPU-minutes."]}}